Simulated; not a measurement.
{"formula": "BaSrMgAsP", "space_group": "Cmc2_1", "property": "band gap", "method": {"name": "HSE06, without phonons or spin–orbit coupling, but for the values that name the coupling", "program": "dft", "known_error": "In our tests on 150 semiconductors to which it gave 1 to 4 eV, HSE06 missed the measured gap by 0.3 eV on average, and was up to about 1 eV too narrow in ionic ones."}, "notes": ["Coordinates of k are in the reciprocal axes of the conventional cell."], "structure": {"cell": {"a": 4.418, "b": 16.232, "c": 8.15}, "sites": [["Ba", "4a", 0, 0.0512, 0], ["Sr", "4a", 0, 0.1989, 0.3358], ["Mg", "4a", 0, 0.4055, 0.1371], ["As", "4a", 0, 0.1793, 0.705], ["P", "4a", 0, 0.446, 0.8109]], "relaxed_in": "r²SCAN+rVV10", "starting_structure": "a calculated one from the Open Quantum Materials Database"}, "values": {"band_gap_eV": 1.85, "gap_type": "indirect", "valence_top_at": "Γ", "conduction_bottom_at": "zone-boundary point k = (0, 1, 0)", "least_direct_gap_eV": 1.97, "least_direct_gap_at": "Γ", "band_gap_with_spin_orbit_eV": 1.83}, "ground_state": {"method": "r²SCAN+rVV10", "program": "dft", "energy_above_hull_meV_per_atom": 57, "band_gap_eV": 1.5, "magnetic_order": "none"}, "notes_on_the_results": {"notes": ["The gap with spin–orbit coupling is HSE06's, less the 0.02 eV that the coupling takes from the gap in r²SCAN on this structure."]}, "run_times": {"this_property": ["HSE06 single point with band energies (10 atoms, 48 k-points, bands at 1 k-point): 22 s on 16 vCPUs (AMD EPYC).", "r²SCAN single point, 2 runs (10 atoms): 9 s (45 k-points) and 19 s (144 k-points) on 4 vCPUs (AMD EPYC).", "r²SCAN single point with band energies, 2 runs (10 atoms, 45 k-points): 10 s (bands at 8 k-points) and 20 s (bands at 45 k-points) on 4 vCPUs (AMD EPYC).", "r²SCAN+SOC single point with band energies (10 atoms, 45 k-points, with a search for the band edges over many further k-points): 31 s on 16 vCPUs (AMD EPYC).", "Together these used 18 vCPU-minutes.", "Of these, the runs added for a study of the band edges with spin–orbit coupling (methods run: r²SCAN, r²SCAN+SOC) used 12 vCPU-minutes.", "A calculation may also rest on runs that weren't added for it."]}}